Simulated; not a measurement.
{"formula": "MgTiO3", "space_group": "R-3", "property": "the electronic and static permittivities, Born charges and optical vibrations at Γ", "method": {"name": "the dielectric response, starting from the crystal as relaxed in PBEsol", "program": "our DFT code", "run_in": "PBEsol", "as_run": ["Our DFT code calculated the response to a field and the vibrations at Γ by perturbation theory in PBEsol, for the relaxed crystal."], "by_quantity": ["birefringence: PBEsol, of the electrons alone, at long wavelengths; in size", "refractive index: PBEsol, of the electrons alone, at long wavelengths"], "in_general": "Perturbation theory gives the electronic permittivity and, except in most magnets, the Born charges. Where it can't take the ground state's functional, another stands in. Harmonic vibrations give the ions' part. Against measurements, r²SCAN's electronic permittivity was typically 5% off (HSE06's 2%), at worst 31% high or 66% low, and the top frequency 3%. Across 120 crystals, r²SCAN's static permittivity was typically 4% off below 20, and 21% above. Our DFT code gives the electrons' response and force constants. A repeat uses VASP. Our own scripts take slopes where runs give only forces or Berry phases, impose symmetry and sum rules, find the modes, and apply Gonze and Lee's formulas."}, "notes": ["Our DFT code calculated the response to a field and the vibrations at Γ by perturbation theory in PBEsol, for the relaxed crystal."], "structure": {"cell": {"a": 5.05, "c": 13.859}, "sites": [["Mg", "6c", 0, 0, 0.1449], ["Ti", "6c", 0, 0, 0.3558], ["O", "18f", 0.0177, 0.3728, 0.9201]], "relaxed_in": "PBEsol", "starting_structure": "a measured one from the Crystallography Open Database"}, "values": {"electronic_permittivity": 4.75, "static_permittivity": 19.0, "refractive_index": 2.18, "birefringence": 0.293, "lowest_optical_vibration_at_Γ_in_cm⁻¹": 222, "highest_vibration_at_Γ_without_the_longitudinal_shift_in_cm⁻¹": 702, "highest_vibration_at_Γ_with_the_longitudinal_shift_in_cm⁻¹": 794}, "notes_on_the_results": {"notes": ["Electronic permittivity ε∞, with the ions held: 5.17 in the plane of a and b and 3.92 along c, with a mean of 4.75. Well below the gap and above the vibrations, the mean gives a refractive index of 2.180, and the birefringence is 0.293, with the lower index for a field along c.", "Born charges in e, as means over directions: Mg +2.42 (principal values +2.27, +2.27 and +2.71), Ti +4.65 (principal values +2.88, +5.53 and +5.53), O −2.36 (principal values −3.64, −2.14 and −1.29).", "Static permittivity, with the ions free and the cell held: 22.3 in the plane of a and b and 12.3 along c, with a mean of 19.0. Of the 14.2 that the ions add to the mean, 4.25 comes from the vibration at 317 cm⁻¹ (kinetic energy 53% Mg and 39% O), 3.84 from that at 262 cm⁻¹ (44% O, 35% Ti and 22% Mg) and 2.01 from that at 299 cm⁻¹ (58% O and 41% Mg). The polar vibrations' mean frequency, weighted by what each adds and taken over inverse squares, is 320 cm⁻¹.", "Optical vibrations at Γ, without the longitudinal shift, run from 222 to 702 cm⁻¹, and number 27. The lowest one's kinetic energy is 75% Ti and 22% Mg, and the highest one's 98% O. With the field that a long polar wave brings, the highest frequency in any direction is 794 cm⁻¹, and that vibration's kinetic energy is 67% O and 27% Ti."]}, "run_times": {"this_calculation": ["Our DFT code, PBEsol DFPT Γ-point phonons, permittivity and Born charges with their ground state (10 atoms, 98 k-points, 128-point k-mesh for the field's response in a reduced basis): 84 s on 16 vCPUs (Intel Xeon)."]}}